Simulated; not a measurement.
{"molecule": "NbI2", "what": "The cross section and rate for the ionisation of niobium diiodide by electrons, with its polarisability, in the gas", "formula": "I2Nb", "about": "Each species is calculated as one molecule in vacuum, in its lowest form found. Molecules are chosen to fill series, and some have never been made.", "series": ["The ions of MI2, in the gas", "The ions of NbX2, in the gas", "The ions of NbIₙ, in the gas"], "method": {"structure": "The lowest form found of the neutral, a quartet, from starts that the learned potential OrbMol-v2 proposed. It was relaxed in ωB97X-D3(BJ), in PySCF.", "cross_section": "The binary-encounter-Bethe (BEB) model of Kim and Rudd (Phys. Rev. A 50, 3954), a formula with no fitted constant, on the binding and kinetic energies of Hartree–Fock orbitals from PySCF 2.15.1. Those are in def2-TZVP. The level with the largest share (88%) of the orbital that ωB97X-D3(BJ)'s ion lacks is moved to ωB97M-V's vertical ionisation energy, as is any that lies above that, and the others keep Hartree–Fock's energies, which are often too deep. The rates depend strongly on those levels, so they're rougher than the peak. It's the total over all the ions that a collision gives, but leaves out excitation followed by autoionisation. Orbitals of like energies are listed together. Atoms beyond Ne have that basis uncontracted, and SBKJC core potentials, after Huo and Kim (Chem. Phys. Lett. 319, 576). Ionisation from those cores is left out.", "on_G₀W₀'s_levels": "The same sum, on ωB97X-D3(BJ)'s orbitals in that basis, with their binding energies from PySCF's G₀W₀ (density-fitted, by analytic continuation), and with no level moved. Each estimates a band of the photoelectron spectrum, without spin–orbit coupling, though beyond about 20 eV a real band often breaks up into satellites. Levels that DFT puts deeper than 40 eV only keep DFT's energies, and are marked so. A level's make-up is Löwdin's, in the free atoms' orbitals. Each spin has levels of its own, which only roughly stand for the ion's multiplets.", "dipole_and_polarisability": "ωB97M-V without its VV10 term, in PySCF, with all electrons in x2c-TZVPPall and diffuse functions. The polarisability is the electronic part alone, from the dipole in small static fields."}, "checks_against_measurements": ["On 1 measured peak cross section of a transition metal's compound, BEB on Hartree–Fock's levels is off by 0.30 Å² (2.0%), but that is too few to judge. BEB on G₀W₀'s levels is off by 9.7%.", "The rates, and the cross sections away from the peak, aren't checked.", "On 23 measured first photoelectron bands of transition metals' compounds (mostly closed shells), G₀W₀ is off by a mean of 0.25 eV (2.6%) and at most 0.7 eV, which passes the limit of 5% that was set beforehand. Their deeper levels aren't checked.", "On 16 measured polarisabilities (of hydrides, halides, three metallocenes and OsO4), ωB97M-V is off by a mean of 0.31 Å³ (3.6%), which passes the limit of 6% that was set beforehand, as do its trends. It had no case like this one, so this counts as unchecked."], "vertical_ionisation_energy_eV": {"ωB97M-V": 8.03, "PBE0-D3(BJ)": 7.99, "r²SCAN-D4": 8.0, "B2GP-PLYP-D3(BJ)": 7.92, "CCSD(T)": 8.06}, "Hartree–Fock_orbitals_[binding_eV,kinetic_eV,electrons]": [[9.6, 25.8, 1, "moved to the ionisation energy"], [10.2, 16.9, 2], [10.5, 13.1, 3], [10.7, 13.3, 3], [10.9, 15.9, 2], [10.9, 42.1, 2], [12.4, 15.8, 1], [13.3, 24.4, 1], [24.0, 11.2, 3], [24.4, 10.6, 1], [43.8, 46.6, 2], [45.5, 45.1, 1], [48.8, 45.0, 3], [74.3, 31.1, 1], [77.6, 30.5, 1]], "BEB_cross_section_Å²": {"10 eV": 0.256, "12 eV": 1.81, "15 eV": 5.02, "20 eV": 9.0, "30 eV": 13.1, "50 eV": 15.3, "70 eV": 15.1, "100 eV": 13.9, "200 eV": 10.2, "500 eV": 5.67, "1000 eV": 3.36}, "its_peak": {"eV": 56, "Å²": 15.3}, "BEB_rate_coefficient_for_Maxwellian_electrons_m³_per_s": {"kT = 2 eV": {"value": 8.9e-16, "with_the_methods'_highest_and_lowest_ionisation_energies": [8.8e-16, 9.1e-16]}, "kT = 3 eV": {"value": 6.2e-15, "with_the_methods'_highest_and_lowest_ionisation_energies": [6.2e-15, 6.3e-15]}, "kT = 5 eV": {"value": 3.4e-14, "with_the_methods'_highest_and_lowest_ionisation_energies": [3.4e-14, 3.4e-14]}, "kT = 10 eV": {"value": 1.4e-13, "with_the_methods'_highest_and_lowest_ionisation_energies": [1.4e-13, 1.4e-13]}}, "on_G₀W₀'s_levels": {"G₀W₀_levels_[binding_eV,kinetic_eV,electrons,make-up]": [[8.4, 28.9, 1, "50% Nb 4d, 34% Nb 5s"], [8.5, 44.7, 2, "96% Nb 4d"], [10.1, 13.2, 4, "97% I 5p"], [10.4, 14.8, 5, "89% I 5p"], [10.6, 15.9, 1, "83% I 5p"], [11.9, 16.8, 1, "75% I 5p"], [12.2, 20.7, 1, "65% I 5p, 26% Nb 4d"], [20.8, 11.2, 4, "91% I 5s"], [40.5, 46.1, 2, "100% Nb 4p", "DFT's"], [41.8, 45.0, 1, "98% Nb 4p", "DFT's"], [43.0, 45.3, 3, "99% Nb 4p", "DFT's"], [66.4, 31.2, 1, "99% Nb 4s", "DFT's"], [68.1, 31.0, 1, "99% Nb 4s", "DFT's"]], "BEB_cross_section_Å²": {"10 eV": 0.399, "12 eV": 2.53, "15 eV": 6.08, "20 eV": 10.3, "30 eV": 14.8, "50 eV": 16.9, "70 eV": 16.6, "100 eV": 15.2, "200 eV": 11.1, "500 eV": 6.16, "1000 eV": 3.65}, "its_peak": {"eV": 54, "Å²": 17.0}, "BEB_rate_coefficient_for_Maxwellian_electrons_m³_per_s": {"kT = 2 eV": 1.2e-15, "kT = 3 eV": 7.7e-15, "kT = 5 eV": 4e-14, "kT = 10 eV": 1.6e-13}, "agreement": "Its first level, at 8.44 eV, is 5% above ωB97M-V's vertical ionisation energy without its spin–orbit shift. Its peak is 11% above that on Hartree–Fock's levels, and its rate at kT = 3 eV is 24% above theirs."}, "in_ωB97M-V": {"dipole_moment_D": 0.53, "mean_polarisability_Å³": 17.7}, "atoms_in_ωB97X-D3(BJ)_Å": "Nb 0.000 0.000 0.000; I -2.278 0.150 1.288; I 2.083 -0.695 -1.430", "run_times": ["ωB97X-D3(BJ) relaxations of a neutral species, with its vibrations, and its single points in four functionals and with spin–orbit coupling, and its ions at that structure, its Hartree–Fock orbitals and its dipole in small fields, in PySCF (3 atoms): 1,441 s on 4 vCPUs (AMD EPYC).", "ωB97X-D3(BJ) single points of a neutral and its cation, with the neutral's Hartree–Fock orbitals and G0W0 levels, in PySCF (3 atoms): 58 s on 4 vCPUs (AMD EPYC)."]}